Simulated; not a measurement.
{"formula": "HfTiZn2", "space_group": "P4/mmm", "property": "magnetic ground state among collinear orders", "method": {"name": "r²SCAN", "program": "dft", "known_error": "On metals with no moment on V to Ni or in an f shell in our tests, it told rightly whether a magnet has a net moment or is an antiferromagnet in 4 of 7, gave moments to 7 of 18 that have no magnetic order, and made weak magnets' moments several times too large. Its competing phases and elements may have used any of our builds. Put on one zero, their energies agreed within 0.13 meV per atom in nine of ten, but about one magnetic run in fifty ended in another state."}, "notes": ["The moments are spins alone, and a site's is that within a sphere whose radius is about 0.4 of its atom's shortest bond.", "The values with spin–orbit coupling rest on a further run, with no atom moved and the spins started along c. All the others leave it out.", "r²SCAN can give a metal moments that are too large, or that the real one lacks, and can choose the wrong order."], "caution": "Some of these results are doubtful; see the notes after them.", "values": {"magnetic_order": "antiferromagnetic", "kind_of_order_is_decided_in_this_method": true, "net_moment_μB_per_formula_unit": 0.0, "site_moments_μB": {"Hf": [0.28, -0.28], "Ti": [0.92, -0.92]}, "with_spin_orbit": {"sizes_of_spin_moments_μB": {"Hf": 0.28, "Ti": 0.92}}, "without_it_on_the_same_k_points": {"sizes_of_spin_moments_μB": {"Hf": 0.29, "Ti": 0.92}}, "list_of_orders": [{"order": "the ground state's order (spins opposed in all of the Ti–Ti pairs at 3.88 Å and none at 4.15 Å)", "energy_meV_per_magnetic_atom": -4.2}, {"order": "spins opposed in half of the Ti–Ti pairs at 3.88 Å and none at 4.15 Å", "energy_meV_per_magnetic_atom": -2.6}, {"order": "spins opposed in half of the Ti–Ti pairs at 3.88 Å and 1/4 at 4.15 Å", "energy_meV_per_magnetic_atom": -1.2}, {"order": "parallel spins", "energy_meV_per_magnetic_atom": 0}]}, "structure": {"cell": {"a": 4.162, "c": 3.85}, "sites": [["Hf", "1a", 0, 0, 0], ["Ti", "1c", 0.5, 0.5, 0], ["Zn", "2e", 0, 0.5, 0.5]], "relaxed_in": "r²SCAN", "starting_structure": "a calculated one from the Alexandria database"}, "ground_state": {"method": "r²SCAN", "program": "dft", "energy_above_hull_meV_per_atom": 34}, "notes_on_the_results": {"notes": ["By their coarse meshes of k-points, the list's energies can be several meV off.", "Spins are opposed in all of the Ti–Ti pairs at 3.85 Å and in none at 4.16 Å. The spins form alternating (001) layers, 3.9 Å apart.", "This is the lowest state found from nine collinear starts. The list's distances and energies, per Ti, are from rougher runs with fewer k-points, on the structure relaxed from parallel spins. With the two compared states relaxed and with the full k-points, this state lies 5.6 meV per Ti below parallel spins. The list leaves out further states, from +11.5 up.", "By our own fit to the orders' energies, the couplings compete. So a non-collinear order, which this search leaves out, may be lower."]}}